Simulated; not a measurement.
{"formula": "ZrCuGa", "space_group": "P6_3/mmc", "property": "surface energy and work function", "of": {"face": "(1 0 -1 2)", "termination": "CuGa, with 2 Zr at 0.40 Å beneath it as cut"}, "method": {"name": "r²SCAN on a slab", "program": "dft", "known_error": "In our r²SCAN tests, work functions were 0.2 eV too low on average and up to 0.7 (37 faces of 16 crystals), and five elements' mean surface energies within 21% of measurement; compounds' are untested."}, "notes": ["The surface stress is rough: in our test on one face of a metal, it went from 0.8 to 1.9 N/m with the mesh and the thickness.", "The cut breaks 14.7 Zr–Cu (2.91 Å), 14.7 Zr–Ga (2.91 Å), 4.9 Cu–Ga (2.42 Å) and 4.9 Zr–Zr (3.23 Å) bonds per nm², for the two new faces together.", "The slab is bare and stoichiometric. A learned potential (PET-OMat) chose its cut and starting positions, from which r²SCAN relaxed it, with its middle held. A reconstruction may have been missed, and no other thickness was tried.", "The remaining notes are on the crystal's structure and ground state.", "A real form can lie above another if it is made at high pressure or temperature. DFT can also misrank two forms, as r²SCAN puts rutile above anatase, and hcp Co above bcc."], "caution": "Some of these results are doubtful; see the notes after them.", "values": {"surface_energy_J_per_m2": 1.55, "work_function_eV": 3.92, "tensile_surface_stress_averaged_over_directions_N_per_m": 1.3, "outer_atoms_move_out_from_slab_middle_A": {"Cu": -0.43, "Ga": -0.21}}, "structure": {"cell": {"a": 4.2, "c": 6.464}, "sites": [["Zr", "2a", 0, 0, 0], ["Cu", "2c", "1/3", "2/3", 0.25], ["Ga", "2d", "1/3", "2/3", 0.75]], "relaxed_in": "r²SCAN", "starting_structure": "a calculated one from the Materials Project", "slab": {"atoms": 30, "thickness_A": 12.1, "surface_cell": {"a": 4.2, "b": 9.73, "gamma": 90.0}}}, "ground_state": {"method": "r²SCAN", "program": "dft", "energy_above_hull_meV_per_atom": 25, "magnetic_order": "none"}, "notes_on_the_results": {"notes": ["Relaxed in a learned potential, the crystal itself gains a little by distorting, which may have lowered this surface energy by up to 0.08 J/m².", "The remaining notes are on the crystal's structure and ground state.", "The crystal lies 25 meV per atom above another structure of this formula, one built by analogy with a form of ZrAuGa, in space group P-6m2."]}, "run_times": {"this_property": ["The learned potential PET-OMat, first guess at the structure, which DFT may not use (6 atoms): 7 s on 4 vCPUs (Intel Xeon).", "The learned potential PET-OMat, screening and relaxations of candidate slabs, 3 runs (at most 112 atoms): from 32 s (1 face) to 4.3 min (13 faces) on 16 vCPUs (AMD EPYC), summing to 6.0 min.", "r²SCAN relaxation in a fixed cell (30 atoms, 36 k-points, cell with vacuum, 6 steps): 5 s on one H100 GPU.", "r²SCAN relaxation in a fixed cell (12 atoms, 81 k-points, cell with vacuum, 8 steps): 31 s on 4 vCPUs (AMD EPYC 9R45).", "r²SCAN single point, 4 runs: from 8 s (6 atoms, 1,859 k-points) to 68 s (30 atoms, 78 k-points, cell with vacuum) on 4 vCPUs, summing to 2.4 min.", "r²SCAN relaxation in a fixed cell (24 atoms, 45 k-points, cell with vacuum, 5 steps): 4 s on one H100 GPU.", "r²SCAN relaxation in a fixed cell (24 atoms, 54 k-points, cell with vacuum, 5 steps): 2.5 min on 4 vCPUs (Intel Xeon Platinum 8375C).", "r²SCAN single point (24 atoms, 104 k-points, cell with vacuum): 35 s on 16 vCPUs (Intel Xeon 6975P-C).", "r²SCAN single point, 3 runs: from 53 s (6 atoms, 2,106 k-points) to 3.2 min (24 atoms, 117 k-points, cell with vacuum) on 4 vCPUs (Intel Xeon), summing to 5.3 min.", "Together these used 2.5 vCPU-hours and 9 s of an H100.", "These runs were for 4 cuts of its faces together."]}}